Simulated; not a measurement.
{"formula": "Cs2SrCoF6", "space_group": "Fm-3m", "property": "band gap", "method": {"name": "HSE06, without phonons or spin–orbit coupling", "program": "dft", "known_error": "In our tests on 44 magnetic insulators of 3d metals, HSE06 missed the measured gap, mostly an edge of absorption, by 0.7 eV on average, and was usually too wide."}, "notes": ["The least direct gap is taken within one spin.", "Excitations within a partly filled d shell can absorb light far below this gap.", "The remaining notes are on the crystal's structure and ground state.", "r²SCAN+U can choose the wrong magnetic order, or give one to a crystal that really has none.", "With a U, an order of the d orbitals can distort a crystal far more than it really does."], "caution": "The crystal's structure or ground state is in some doubt; see the notes after the results.", "values": {"band_gap_eV": 5.13, "gap_type": "indirect", "valence_top_at": "X", "conduction_bottom_at": "Γ", "least_direct_gap_eV": 5.19, "least_direct_gap_at": "Γ", "sizes_of_the_largest_moments_within_atomic_spheres_μB": {"Co": 2.68}}, "structure": {"cell": {"a": 8.943}, "sites": [["Cs", "8c", 0.25, 0.25, 0.25], ["Sr", "4a", 0, 0, 0], ["Co", "4b", 0.5, 0.5, 0.5], ["F", "24e", 0.2686, 0, 0]], "relaxed_in": "r²SCAN+U (U = 2.3 eV on Co)", "starting_structure": "a calculated one from the Alexandria database"}, "ground_state": {"method": "r²SCAN+U", "program": "dft", "energy_above_hull_meV_per_atom": 14, "band_gap_eV": 4.0, "magnetic_order": "ferromagnetic", "kind_of_order_is_decided_in_this_method": false}, "notes_on_the_results": {"notes": ["Both edges belong to the minority spin.", "The remaining notes are on the crystal's structure and ground state.", "The crystal's relaxation began in space group I4/mmm with 10 atoms in the primitive cell, and ended within 0.03 Å of the higher symmetry of space group Fm-3m.", "The magnetic order is undecided, since the lowest states are too close to rank with confidence."]}, "run_times": {"this_property": ["HSE06 single point with band energies (10 atoms, 3×3×3 k-mesh, bands at 4 k-points, spin-polarised): 28 s on 16 vCPUs (Intel Xeon)."]}}